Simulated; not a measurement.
{"material": "amorphous Ti₀.₆Sc₀.₄O₁.₈ on 4H-SiC", "family": "amorphous insulators on GaN and silicon carbide", "design": {"channel": "4H-SiC", "host": "Ti", "guest": "Sc", "share": 0.4, "nitrogen": 0}, "what": "band alignment of amorphous Ti₀.₆Sc₀.₄O₁.₈ on 4H-SiC(0001)", "method": "The line-up is the mean of 10 stacks in r²SCAN, and the insulator's edges are the median of 6 vibrating cells in dielectric-dependent PBE0. All were quenched with the learned potential PET-MAD. The channel's edges are HSE06's, with spin–orbit coupling. The code is our DFT code, but for the channel's lattice and spin–orbit shift and the permittivity, which are VASP's. The interfaces are abrupt, with no interlayer. A stack has a gap if r²SCAN gives it over 0.3 eV at its one k-point. The others are averaged in, and the barriers are unsound if they are the majority. The optical permittivity is from r²SCAN in VASP.", "check_against_measurements": {"summary": "Barriers for holes were compared with 18 photoemission values from three groups, mostly of simple oxides on GaN. A change of insulator within one group's values was 0.63 eV off, against 1.03 eV for predicting no change, but among the metal oxides alone it was hardly better than predicting no change. Barriers for electrons failed the same check (1.6 eV off, no better than no change), and oxynitrides, the interface's own dipole and the other properties are unchecked.", "properties": {"barrier for holes": {"bar": "missed, with an error in a change of 0.63 eV, where 0.5 was allowed and predicting no change gives 1.03", "least_change_taken_as_resolved": "0.65 eV"}}, "failed": {"barrier for electrons": "an error in a change of 1.63 eV, against a bar of 0.50 and 1.60 for predicting no change"}}, "known_limit": "Against 12 measured cases on GaN and SiC, ten of this method's conduction edges were within about 0.8 eV, as often high as low. MgO's was about 3 eV too low, and that of an oxide of Al and Ti 1.5 eV too high. So a change in the barrier for electrons between insulators was no better than predicting none.", "caveats": ["By our own rule, a cell is partly crystallised if its cations' strongest Bragg peak is over half a perfect crystal's. Glassy ones have 0.15 to 0.4 of it, and some lie between.", "The hybrid's gaps of these glasses can miss those of real films by about 2 eV either way. Silica's is 9.9 eV against a measured 8.9 (Afanas'ev and Stesmans, 2000), and MgO's barriers on GaN are 2.3 eV for holes and 0.1 for electrons, against a measured 1.2 and 2.8 (Supardan and colleagues, 2019)."], "percent_of_stacks_with_a_gap": 100.0, "channel_gap_ev": 3.137, "values": {"electron_barrier_ev": -0.23, "hole_barrier_ev": 2.041, "insulator_gap_ev": 4.948, "density_g_cm3": 3.397, "optical_permittivity": 4.338}, "standard_errors_of_sampling": {"electron_barrier_ev": 0.08, "hole_barrier_ev": 0.082, "insulator_gap_ev": 0.106, "density_g_cm3": 0.076, "optical_permittivity": 0.107}, "partly_crystallised_but_counted_with_the_rest": {"stacks": "0 of 10", "cells_of_the_glass": "0 of 6"}, "definitions": "The barrier for holes is the channel's valence edge less the insulator's, and that for electrons is the insulator's conduction edge less the channel's. By our own rule, the glass's valence edge passes over one filled level for every 20 anions, which in oxides usually puts it 0.2 to 0.7 eV under the highest, and with nitrogen can put it further. Its conduction edge passes over up to as many empty levels that are spread over fewer than ten atoms.", "run_times": ["r²SCAN and HSE06 on the channel's crystal in our DFT code (8 atoms): 8 s on 16 vCPUs (Intel Xeon).", "melt, quench and vibrations of the glass with PET-MAD, 6 runs (112 atoms): 1,436 to 2,249 s each on 4 vCPUs (AMD EPYC, Intel Xeon).", "r²SCAN relaxation of the glass in our DFT code, 6 runs (112 atoms): 162 to 376 s each on 16 vCPUs (AMD EPYC, Intel Xeon).", "levels of the glass in our DFT code, once with HSE06 and twice with dielectric-dependent PBE0, 6 runs (112 atoms): 349 to 673 s each on 16 vCPUs (AMD EPYC, Intel Xeon).", "melt and quench of the insulator on the channel with PET-MAD, 10 runs (278 atoms): 983 to 1,704 s each on 16 vCPUs (AMD EPYC, Intel Xeon).", "r²SCAN relaxation of the stack in our DFT code, 10 runs (374 atoms): 190 to 573 s each on 16 vCPUs (AMD EPYC, Intel Xeon)."]}